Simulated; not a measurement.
{"formula": "Cu3(PF6)F6", "space_group": "Im-3m", "property": "Bader charges", "method": {"name": "r²SCAN, with Bader's analysis of the density", "program": "our DFT code", "known_error": "In our tests on over 100 crystals, our DFT code's and VASP's mean charges of an element differed by 0.01 e in the median, and by about 0.3 e at most, in perchlorates, where our DFT code's match a calculation with all the electrons."}, "notes": ["Sites are numbered by element in the order of the structure's list, and are given only where an element's atoms differ by 0.05 e or more.", "A Bader charge is not an oxidation state: in a salt it's usually smaller, and in an alloy it also counts how the atoms share the space.", "Our own script averages the atoms' charges, and gives any maximum of the density on a bond between two like atoms of a non-metal or metalloid to those atoms.", "Electrons between the atoms, as in an electride, count as an atom's unless the density has a maximum there.", "The remaining notes are on the crystal's structure and ground state.", "Without a U, r²SCAN can turn an insulating oxide or halide with moments into a metal.", "r²SCAN can give a metal moments that are too large, or that the real one lacks, and can choose the wrong order."], "values": {"mean_charges_e": {"Cu": 1.62, "P": 4.02, "F": -0.74}, "charges_of_unlike_sites_e": {"F1": -0.67, "F2": -0.81}, "mean_basin_volumes_Å3": {"Cu": 8.1, "P": 2.1, "F": 14.2}}, "structure": {"cell": {"a": 7.516}, "sites": [["Cu", "6b", 0, 0.5, 0.5], ["P", "2a", 0, 0, 0], ["F", "12d", 0.25, 0, 0.5], ["F", "12e", 0.214, 0, 0]], "relaxed_in": "r²SCAN", "starting_structure": "a calculated one from the Materials Project"}, "ground_state": {"method": "r²SCAN", "program": "our DFT code", "energy_above_hull_meV_per_atom": 56, "magnetic_order": "antiferromagnetic"}, "notes_on_the_results": {"notes": ["The basins leave out 7% of the cell, where the density is under 0.001 electrons per bohr³.", "The remaining notes are on the crystal's structure and ground state.", "The ground state's Fermi level lies about 0.1 eV below a gap of about 1.2 eV, with 2 holes between them for every 32 atoms."]}, "run_times": {"this_property": ["Our DFT code, r²SCAN single point with Bader charges, 2 runs (32 atoms, 500 k-points, spin-polarised): 40 to 66 s each on 16 vCPUs (AMD EPYC)."]}}